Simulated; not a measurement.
{"property": "core-level binding energies and their shifts (XPS)", "surface": "bare β-Si₃N₄(0001)", "species": "F2 (fluorine), after a reaction on the surface. It is split into 2 × F (bonded to the surface's Si). Within the adsorbate 1 F–F bond opened.", "structure_from": "r²SCAN+rVV10 in our DFT code relaxed it, after a search with a learned potential. That search was for the whole adsorbate and met this product on the way, so other products may lie lower, and the barrier to it wasn't calculated. In that functional it lies at -8.99 eV from the clean slab and the free adsorbate.", "series": ["Core levels of the products of the adsorption of fluorinating gases on bare β-Si₃N₄(0001), changing the gas", "Core levels of the products of the adsorption of F2 on β-Si₃N₄(0001), changing how the surface is ended"], "slab": "The slab was cut from the bulk crystal, with five atomic planes. Its lowest layers are held at the bulk's places, and their cut bonds are capped with H. Its top was annealed with the learned potential PET-MAD-S 1.6, and r²SCAN+rVV10 then chose among several forms. Here its cell has 45 Si, 60 N, 18 H and 2 F in all, on 1.50 nm², which makes 0.67 of the added species per nm². This is the cleaved face, whose threefold Si and twofold N atoms have states in the gap. The crystal's own narrow channels run straight through the slab, to its held back. The clean face is metastable, as a rearranged form of a slab of 123 atoms lies about 1.5 eV lower in r²SCAN+rVV10.", "definition": "A binding energy is the energy that takes one electron out of that atom's core shell, with the other electrons relaxed and the nuclei held, as in the main line of an X-ray photoelectron spectrum (XPS). It counts from the clean face's vacuum level, with the substrate's own lines held where they are on the clean face, as spectra are aligned in practice. A measured spectrum counts from the sample's Fermi level, and so lies several eV lower, so it's the distances between the lines here, the substrate's included, that compare with one. A shift is this line less the other, so that a positive one is a higher binding energy. Its initial-state part is the change in the depth of the shell's Kohn–Sham level without a hole, and its final-state part is the rest, which is negative where the hole is better screened. Satellites, multiplets and vibrations are left out.", "method": "Plane-wave PAW DFT in VASP 6.6.1, in r²SCAN, HSE06 and PBEsol, all on that one structure, with a cutoff of 450 eV, real-space projectors, Gaussian smearing of 0.05 eV, the Γ point, and the Coulomb kernel cut off across the vacuum. The PAW files are Si_GW, N_GW, H and F. Each energy is the difference of two self-consistent total energies, with and without the hole (ΔSCF). The hole is spherical and has no spin, and the rest of the core is frozen. The runs are spin-polarised, with the total moment held at 0 μB. The electron leaves the slab. Our own classical correction turns the thin slab, with a hole in every cell, into a thick solid with one hole. It treats the hole as a charge in a layered dielectric (after Komsa and Pasquarello, Phys. Rev. Lett. 110, 095505, 2013), whose permittivity is the slab's own answer to a field in r²SCAN. With a hole the bands' fillings are held, with few or no empty bands, so VASP's warnings of too few bands and of their order are expected. The energy is minimised until a step gains under 3 meV, or for at most 21 steps (twice, if those still gain over 30), in PBEsol from the ground state's orbitals, and then in each other functional from the last one's. That aims at the state which grows out of the ground state, though where the hole pulls an empty level down, electrons can drift into it. Charges are Bader's, from critic2, and count the hole's own. They're only a rough guide to a shift, since a hole makes its atom's basin swell, and the border between two atoms of one element moves easily. So a species' gain of Bader electrons overstates what the hole draws from the slab, most of all where its atom is bonded to the surface. A bond here is a distance within about 0.4 Å of the sum of two covalent radii.", "scale": "The calculation gives only differences, so each functional is made to match one measured line of each element, which no shift depends on: F 1s at 694.31 eV in HF gas (as given by Beach, 1985); Si 2p3/2 at 107.1 eV in SiH4 gas (our estimate from the 107.3 eV that Ozaki et al., 2016 give for Si 2p, which we take for the doublet's centre); N 1s at 405.52 eV in NH3 gas (as given by Jana and Herbert, 2023).", "known_errors": "Our lab check was on OH, water and small molecules on oxides, half of them on TiO₂. r²SCAN missed 14 measured shifts between two lines of one element in one sample by 0.30 eV on average, or 11% of their mean size (HSE06 by 0.31 eV and PBEsol by 0.29 eV), and by 1.1 at most, and had the right sign in 14 of the 14 of 0.2 eV or more. It missed 4 distances between lines of unlike elements by 0.34 eV on average, or 0.16% (HSE06 by 0.26 eV and PBEsol by 0.53 eV), and by 0.5 at most. That met our own marks. It had no case like this one, with such a species on this sort of substrate, so these values' errors may be larger. On the molecules by which we chose the PAW files, r²SCAN's shifts differed on average from those of all-electron PySCF, whose whole core relaxes, by 0.03 eV for F (3%; 8 molecules; 0.01 eV in the final-state part alone), 0.18 eV for Si (7%; 6 molecules; 0.11 eV in the final-state part alone) and 0.04 eV for N (1%; 8 molecules; 0.02 eV in the final-state part alone). In tests on a few insulators and semiconductors, a line moved by 0.03 eV on average and 0.16 at most with the holes twice as far apart, at the same coverage (21 holes, in PBEsol); by 0.03 eV on average and 0.10 at most with a thicker slab (9 holes, in PBEsol); by 0.01 eV on average and 0.08 at most with a finer k-mesh (15 holes, in PBEsol); by 0.03 eV on average and 0.13 at most with a cutoff of 600 eV and exact projectors (9 holes, in r²SCAN). Between our thin slabs of one compound, the distance of the substrate's own lines from each other varies by up to about 0.4 eV (0.7 in SrTiO₃). No shift of a surface species from a free molecule was checked against measurements, and such a one also has the error of the face's vacuum level. The lines are for this coverage, and include the field of the species in the other cells. In three PBEsol tests outside metals, a quarter of the coverage moved a line by 0.14 to 0.37 eV, or 14 to 27% of the species' change to the vacuum level. A line also depends on its structure: bonds 0.02 Å shorter moved one molecule's Hf 4f by 0.22 eV.", "substrate": {"about": "Its own lines are of a hole on one atom near the clean slab's middle, which is only 3 Å under its outermost atoms, moved by their initial-state shifts to the mean of that element's atoms there.", "binding_energy_eV": {"Si 2p3/2": {"r²SCAN": 106.81, "HSE06": 106.81, "PBEsol": 106.73}, "N 1s": {"r²SCAN": 402.64, "HSE06": 402.66, "PBEsol": 402.81}}, "standard_deviation_of_those_atoms'_levels_in_r²SCAN_eV": {"Si": 0.15, "N": 0.25}, "electronic_permittivity_in_the_slab's_middle_in_r²SCAN": 4.6, "change_of_the_vacuum_level_from_the_clean_face's_in_r²SCAN_eV": 0.39}, "lines": [{"line": "F 1s", "atom": "F1", "which_is": "F, bonded to Si of the surface", "atoms_like_it_with_itself": 2, "bond_lengths_ang": {"surface Si": [1.57]}, "height_over_the_clean_face's_outermost_heavy_atom_ang": 1.1, "binding_energy_eV": {"r²SCAN": 691.13, "HSE06": 691.25, "PBEsol": 690.94}, "shifts": [{"from": "free F2's F bonded to F", "eV": {"r²SCAN": -5.62, "HSE06": -5.48, "PBEsol": -5.9}, "initial-state_part_in_r²SCAN_eV": -3.25, "final-state_part_in_r²SCAN_eV": -2.37}], "in_r²SCAN": {"bader_charge_without_and_with_the_hole_e": [-0.84, -0.02], "species'_gain_of_bader_electrons_with_the_hole": 0.18, "range_of_the_like_atoms'_initial-state_shifts_from_this_one_eV": [0.0, 0.1], "correction_for_the_hole's_images_already_included_eV": 1.93}}, {"line": "Si 2p3/2", "atom": "Si2", "which_is": "surface Si bonded to 3 N, and to F of the species", "atoms_like_it_with_itself": 2, "bond_lengths_ang": {"N": [1.68, 1.74, 1.77], "species F": [1.57]}, "height_over_the_clean_face's_outermost_heavy_atom_ang": -0.2, "doubt": "In r²SCAN and HSE06 the moments change much with the hole, so that value may include a change of magnetic state.", "binding_energy_eV": {"HSE06": 107.28, "PBEsol": 106.57}, "shifts": [{"from": "the substrate's own line", "eV": {"r²SCAN": 0.08, "HSE06": 0.47, "PBEsol": -0.15}, "initial-state_part_in_r²SCAN_eV": 0.27, "final-state_part_in_r²SCAN_eV": -0.19}], "in_r²SCAN": {"bader_charge_without_and_with_the_hole_e": [3.13, 3.16], "range_of_the_like_atoms'_initial-state_shifts_from_this_one_eV": [0.0, 0.17], "correction_for_the_hole's_images_already_included_eV": 1.75}}], "agreement_of_the_functionals": {"shifts_whose_sign_they_agree_on": 1, "shifts_whose_sign_they_disagree_on": 1, "their_mean_span": "0.52 eV, or 18% of the shifts' mean size"}, "clean_face's_top_atoms'_binding_energies_in_r²SCAN_eV": ["Si bonded to 3 N, 0.5 Å deep: 107.24", "Si bonded to 4 N, 1.6 Å deep: 106.64"], "structure": {"about": "In Å, with z along the outward normal. The atoms with lines are numbered, and the rest of the species and the slab's nearest atoms follow.", "cell_ang": [[13.158, 0.0, 0.0], [-6.579, 11.395, 0.0], [0.0, 0.0, 19.0]], "atoms": ["F1 0.00 0.00 0.00", "Si2 0.91 0.00 -1.28", "F 1.69 3.85 0.00", "Si 1.22 4.62 -1.28", "N 1.85 1.38 -1.42", "N -0.03 0.02 -2.75", "N 1.96 -1.41 -1.10", "N 1.92 6.24 -1.12", "N -0.47 4.72 -1.39", "N 1.70 3.82 -2.76", "Si 1.10 -2.83 -1.55", "N -2.30 1.02 -1.34", "Si 0.89 0.04 -4.23", "Si -1.77 0.21 -2.71", "Si 3.61 -1.42 -1.57", "Si 2.42 2.22 -2.77", "N -0.49 -2.81 -1.33", "N 4.38 4.84 -1.32", "N 1.92 -1.37 -4.23", "Si 3.59 6.22 -1.55", "N 1.91 1.44 -4.26", "N 4.05 -0.34 -2.80"]}, "run_times": ["the ground state of a slab in VASP, in PBEsol and then r²SCAN and then HSE06, with its answer to a field (125 atoms): 2,047 s on 16 vCPUs (Intel Xeon).", "a core hole of a slab in VASP, in PBEsol and then r²SCAN and then HSE06, 2 runs (125 atoms): 1,571 to 1,636 s each on 16 vCPUs (Intel Xeon)."]}